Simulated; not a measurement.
{"formula": "SrLa5Te8", "space_group": "I-4", "property": "orbital make-up of the electronic states", "method": {"name": "r²SCAN+rVV10, with Löwdin's projections of the states", "program": "our DFT code", "known_error": "In our tests on 61 crystals, our DFT code and VASP agreed within 0.05 eV on a centre and 1 point on a share nine times in ten, but another choice of orbitals often changes a share by 10 to 60% of itself, and typically moves a centre by 0.1 eV, or by 0.3 for an early metal's d and 0.7 for a metal's p."}, "notes": ["Our DFT code projects the states on free atoms' orbitals, made orthogonal by Löwdin's method, and our own script averages over energy, so counts and shares are approximate.", "A shell's centre is the mean energy of the middle 80% of its filled states, over all its element's atoms, and its marks are the means around their 10% and 90% points. Its count includes its share of the bonds, so a formally empty shell has one too.", "Energies are from the Fermi level, and states are counted down to −12 eV, or −17 for La 5d, Te 5s and Te 5p. A shell may have gaps between its marks, so its centre is a mean and needn't be a level. Weight in a distant band can pull a mark far out, and the centre too.", "Densities of states are of both spins, and are converged to about 5%, except beside narrow peaks and in dips. Those at the Fermi level are averaged over about 0.1 eV, so beside a steep edge they take in its tail.", "The rest of the states lies in shells that aren't named, such as most elements' outer s, or in no orbital, as between the atoms. Most metals' empty p shells aren't projected on, so their neighbours' counts and shares take in part of that weight.", "The empty d shell of Sr is projected on for the shares, and not for the counts.", "The d shells of Sr and La are wide enough to take in part of the neighbours' states, so their weight in the filled states and at the Fermi level can be too high.", "The f shell of La is empty in the free atom, so its count is mixed in from other states, and its weight in the filled states and at the Fermi level depends much on the projection.", "These states are calculated without spin–orbit coupling, which would split Te 5p."], "values": {"filled_shells": {"La 5d": {"electrons_per_atom": 2.0, "centre_eV": null, "lower_mark_eV": null, "upper_mark_eV": -1.7}, "La 4f": {"electrons_per_atom": 0.2, "centre_eV": -2.69, "lower_mark_eV": -4.6, "upper_mark_eV": -0.3}, "Te 5s": {"electrons_per_atom": 1.7, "centre_eV": -12.13, "lower_mark_eV": -12.6, "upper_mark_eV": -11.3}, "Te 5p": {"electrons_per_atom": 4.6, "centre_eV": -3.78, "lower_mark_eV": -5.2, "upper_mark_eV": -2.4}}, "states_at_the_fermi_level_per_eV_per_atom": 0.6, "mean_states_per_eV_per_atom_in_ranges_from_the_fermi_level": {"−1.5 to 0 eV": 0.048, "−0.3 to 0 eV": 0.24, "0 to 0.3 eV": 1.08, "0 to 1.5 eV": 3.8}, "shares_at_the_fermi_level_percent": {"La 5d": 64, "La 4f": 20, "Te 5p": 6, "Sr 4d": 3, "Te 5s": 1, "the rest": 6}, "states_at_the_fermi_level_per_eV_per_atom_of_its_element": {"Sr 4d": 0.24, "La 5d": 1.07, "La 4f": 0.34, "Te 5s": 0.012, "Te 5p": 0.067}}, "structure": {"cell": {"a": 9.699, "c": 9.7}, "sites": [["Sr", "2a", 0, 0, 0], ["La", "2c", 0, 0.5, 0.25], ["La", "8g", 0.1259, 0.2507, 0.6283], ["Te", "8g", 0.0752, 0.3275, 0.9516], ["Te", "8g", 0.0758, 0.1766, 0.3052]], "relaxed_in": "r²SCAN+rVV10", "starting_structure": "a calculated one from the Alexandria database"}, "ground_state": {"method": "r²SCAN+rVV10", "program": "our DFT code", "energy_above_hull_meV_per_atom": 1, "magnetic_order": "none"}, "notes_on_the_results": {"notes": ["Part of La 5d lies far down, among the s bands, which pull its lower mark down to −10.0 eV, and can pull its centre too, which comes out at −4.14 eV, so neither is given as a value.", "Within 1.5 eV of the Fermi level the density of states, per eV and atom and averaged over about 0.1 eV, is highest (13.14) at +1.05 eV. It stays above half of that from +0.88 to +1.18 eV. Unaveraged, it is under 0.002, as in a gap or a very light band, from about −1.88 to −0.38 eV.", "The remaining notes are on the crystal's structure and ground state.", "The ground state's Fermi level lies about 0.4 eV above a gap of about 1.5 eV, with 1 electron between them for every 14 atoms."]}, "run_times": {"this_property": ["Our DFT code, r²SCAN+rVV10 single point with density of states, 2 runs (14 atoms, 5×5×5 k-mesh, 10×10×10 k-mesh for the density of states): 1.9 to 2.0 min each on 16 vCPUs (AMD EPYC).", "Of these, the runs added for the analysis of the shells (methods run: r²SCAN+rVV10) used 31 vCPU-minutes.", "Of these, the runs added for the analysis of the Fermi level (methods run: r²SCAN+rVV10) used 32 vCPU-minutes.", "A calculation may also rest on runs that weren't added for it."]}}